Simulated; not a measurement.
{"property": "adsorption energy", "adsorbate": "SiMe3(NHSiMe3)", "adsorbate_name": "hexamethyldisilazane", "adsorbate_formula": "C6H19NSi2", "surface": "bare Cu(111)", "series": ["Adsorption of trimethylsilyl compounds, Me3SiX, on bare Cu(111), changing the group X", "Adsorption of SiMe3(NHSiMe3) on the close-packed faces of bare metals, changing the metal", "Adsorption of SiMe3(NHSiMe3) on the metals, nitrides and oxides that meet in selective deposition, changing the surface"], "definition": "The energy of the slab with one adsorbate, less those of the relaxed clean slab and the free adsorbate, so that a negative one means binding. It has no zero-point, thermal or spin–orbit term.", "method": "Plane-wave PAW DFT, with a dipole correction and Gaussian smearing of 0.2 eV, extrapolated to none. r²SCAN+rVV10 relaxed the slabs at a cutoff of 570 eV with a shifted 2×2 mesh, and their energies are single points with a shifted 3×3 mesh. rev-vdW-DF2 and vdW-DF2 each relaxed the lowest structure and its references again, with no search of its own (so a looser form may be lower in it) and with the slab scaled to its own lattice, at 510 eV (570 for vdW-DF2). The free adsorbate is in a box, at Γ with 0.01 eV of smearing, relaxed from a conformer that the learned potential OrbMol chose. The DFT code's cutoffs are the middle of a smooth edge, and its single points have its search for lower electronic states. The slab's runs have no spin.", "slab": "The slab was cut from the bulk crystal, with 4 atomic layers. The lowest 2 are held at the bulk's places. Its pattern was then repeated in a wider cell. Its cell has 108 Cu, and one adsorbate on one side, which is 0.67 per nm².", "search": "The learned potential PET-MAD with D3 and another learned potential proposed poses from 240 starts and 48 further moves. DFT took a few steps in 10 trials, and went on to relax 4. The search was for the whole molecule, and didn't look for its reactions, whose products may lie much lower. Starts were put in contact, so a barrier may lie between the gas and a structure here.", "known_errors": "Against 16 measured energies of NH₃ and small organic molecules on Cu, Ag, Au and Pt, r²SCAN+rVV10 failed our check. It missed them by 0.22 eV on average (31% of their mean), always binding too strongly, and changes between like cases by 0.22 eV (42%). The other methods' errors in the energies were 11% in rev-vdW-DF2, 34% in vdW-DF2 and 55% in RPBE (4 cases). None of those adsorbates had Si. Against the RPA on its own structures, on Cu, Ru, Mo and TiN, r²SCAN+rVV10 bound molecules more strongly by 0.42 eV on average (44%, in 38 cases), and atoms and radicals by 0.45 eV (12%, in 17). rev-vdW-DF2 did so by 21% and 13%. In 70 random cases, two searches that were at least as thorough as this one differed by over 0.05 eV in five (by up to 1.2 eV, or about 50%), and in a sixth only one of them found a minimum with the molecule whole. So a lower structure is missed in a few per cent or more. In 25 cases, 1.3 to 2 times the area moved the energy by 0.02 eV on average (1%), and 0.19 at most. On ten metallic faces two more held layers moved CO's and O's energies by 0.06 eV on average (2%), and by 0.13 at most.", "adsorption_energy_eV": {"r²SCAN+rVV10": -0.78, "rev-vdW-DF2": -0.61, "vdW-DF2": -0.56}, "agreement": "The 3 functionals agree on the sign. They span 0.22 eV, or 28% of r²SCAN+rVV10's value.", "log10_of_the_desorption_rate_per_s": {"about": "Only an estimate, which takes the binding energy for the barrier. Its prefactor of 1e16 per second is assumed, and could be off by two or three powers of ten. Each 0.1 eV of error in the energy is about another, and r²SCAN+rVV10 mostly binds too strongly, so the true rate is probably higher, and may lie outside the range. A reaction may come first.", "150 °C": {"r²SCAN+rVV10": 7, "range_over_the_functionals": [7, 9]}, "300 °C": {"r²SCAN+rVV10": 9, "range_over_the_functionals": [9, 11]}}, "in_r²SCAN+rVV10": {"geometry": {"about": "A bond here is a distance within 0.4 Å of the sum of two covalent radii, or 0.3 Å with H, and a partial one within about 0.7 Å.", "binding": "Its H is near enough to the surface's Cu for a long or partial bond.", "bonds_to_the_surface": {"adsorbate H (which had bonds to 1 C) to surface Cu": {"ang": [2.3], "bond_index_ICOBI": [0.02]}}, "height_of_its_lowest_C_over_the_outermost_Cu_ang": 3.37, "largest_move_in_the_slab_but_for_H_ang": {"Cu": 0.01}, "shortest_distance_to_its_periodic_images_ang": 5.5}, "parts_of_the_energy_eV": {"straining_the_slab": 0.0, "straining_the_adsorbate": 0.05, "between_its_periodic_images_without_the_slab": 0.0, "joining_the_two_in_those_shapes": -0.83}, "rVV10's_term_within_the_whole_eV": -0.58, "bader_charges_e": {"net_on_the_adsorbate's_atoms": -0.05, "at_its_closest_bonds_before_and_after": {"adsorbate H (which had bonds to 1 C)": [0.0, -0.03], "surface Cu": [-0.03, 0.0]}}, "dipole_of_the_free_adsorbate_debye": 0.47, "work_function_clean_and_covered_eV": [4.94, 4.55], "d_band_centre_of_the_clean_site_from_the_fermi_level_eV": {"Cu": -2.6}, "structure": {"about": "In Å, from the slab's nearest atom, with z along the outward normal.", "cell_ang": [[13.081, 0.0, 0.0], [-6.541, 11.329, 0.0], [0.0, 0.0, 30.0]], "adsorbate": ["Si 0.62 1.46 4.07", "C 0.03 -0.18 3.39", "H 0.64 -1.01 3.74", "H -1.01 -0.39 3.64", "H 0.11 -0.17 2.29", "C 0.44 1.40 5.93", "H 0.95 0.54 6.38", "H -0.62 1.32 6.19", "H 0.83 2.31 6.40", "C -0.45 2.84 3.39", "H -0.27 2.97 2.31", "H -0.22 3.80 3.87", "H -1.51 2.63 3.52", "C 5.10 2.38 3.49", "Si 3.80 1.18 4.10", "C 3.89 1.02 5.96", "C 4.13 -0.51 3.36", "N 2.26 1.80 3.61", "H 5.00 2.54 2.41", "H 6.11 2.00 3.66", "H 5.01 3.35 3.98", "H 3.62 1.94 6.46", "H 3.24 0.22 6.34", "H 4.91 0.76 6.25", "H 5.10 -0.92 3.67", "H 4.13 -0.45 2.27", "H 3.36 -1.24 3.64", "H 2.32 2.44 2.82"], "nearest_atoms_of_the_slab": ["Cu 0.00 0.00 0.00", "Cu 4.37 0.00 -0.01", "Cu 0.00 2.52 -0.01", "Cu 4.36 2.52 0.00", "Cu 2.18 1.27 0.01", "Cu 4.36 -2.52 0.00", "Cu 2.18 -1.26 -0.01", "Cu -2.18 3.78 -0.01", "Cu 0.00 5.04 0.00", "Cu 6.54 3.78 0.00", "Cu 2.19 3.78 0.00", "Cu 6.55 1.26 -0.01", "Cu 0.00 -2.52 0.00", "Cu 6.55 -1.26 0.00", "Cu -2.18 -1.26 0.00", "Cu -2.18 1.26 -0.01", "Cu 4.36 5.04 0.00"]}}, "as_the_other_functionals_relaxed_it": {"rev-vdW-DF2": {"lattice_longer_by_percent": 1.3, "binding": "No atom of it is within bonding distance of the surface, and it has no ordinary hydrogen bond.", "distance_from_its_H_to_Cu_ang": 2.42}, "vdW-DF2": {"lattice_longer_by_percent": 5.4, "binding": "No atom of it is within bonding distance of the surface, and it has no ordinary hydrogen bond.", "distance_from_its_H_to_Cu_ang": 2.71}}, "orbital_levels_from_the_vacuum_eV": {"about": "An empty level within 1.2 eV of the vacuum is left out.", "r²SCAN+rVV10": {"free_adsorbate": {"highest_filled": -5.75}}}, "runs_below": "They are those on the slab with its adsorbate, and any that ran out of memory. The references' had like inputs, and are left out with their warnings. The first steps were stopped after six on purpose, which the DFT code can call a failure.", "run_times": ["run in the DFT code that needed more memory, 2 runs: 43 to 177 s each on 8 vCPUs (AMD EPYC).", "relaxations with a learned potential, and not DFT (136 atoms): 54 s on one shared H100.", "search for poses with the learned potential PET-MAD-S 1.6.0 and D3 (136 atoms): 1,517 s on 16 vCPUs (Intel Xeon).", "r²SCAN+rVV10 first steps from several poses in the DFT code, 3 runs (136 atoms): 1,120 to 2,078 s each on 8 vCPUs (AMD EPYC).", "r²SCAN+rVV10 relaxation, 2 runs (136 atoms): 170 to 1,771 s each on 8 vCPUs (AMD EPYC, Intel Xeon).", "r²SCAN+rVV10 single point, 4 runs (136 atoms): 374 to 822 s each on 16 vCPUs (AMD EPYC).", "rev-vdW-DF2 relaxation (136 atoms): 543 s on 8 vCPUs (AMD EPYC).", "rev-vdW-DF2 single point (136 atoms): 166 s on 16 vCPUs (AMD EPYC).", "vdW-DF2 relaxation (136 atoms): 370 s on 16 vCPUs (AMD EPYC).", "vdW-DF2 single point (136 atoms): 88 s on 32 vCPUs (AMD EPYC)."]}